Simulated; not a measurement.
{"formula": "La4Bi2PTe", "space_group": "P2/m", "property": "plasma frequency and Fermi velocity", "method": {"name": "r²SCAN+rVV10", "program": "The DFT code and BoltzTraP2 26.3.1", "known_error": "In our tests on 28 metals, its plasma frequencies missed the measured ones by 13% in the median and were mostly too high, most of all in the magnets Fe and FeSn, at 1.7 and 2.6 times the measured."}, "notes": ["BoltzTraP2 interpolated the bands from 562 irreducible k-points. The sums over the Fermi surface are at 300 K, without spin–orbit coupling. The plasma frequency is Drude's, unscreened. All electrons are taken to have one mean free path λ, which isn't calculated. Correlations that make electrons heavier are left out."], "values": {"plasma_frequency_eV": 3.0, "rms_fermi_velocity_1e5_m_per_s": 6.15, "resistivity_times_mean_free_path_1e-16_ohm_m2": 33.8, "lowest_plasma_frequency_eV": 2.9, "highest_plasma_frequency_eV": 3.07, "resistivity_times_mean_free_path_along_best_axis_1e-16_ohm_m2": 32.2, "resistivity_times_mean_free_path_along_worst_axis_1e-16_ohm_m2": 35.7}, "structure": {"cell": {"a": 7.866, "b": 4.542, "c": 7.911, "beta": 109.33}, "sites": [["La", "2m", 0.2669, 0, 0.7684], ["La", "2n", 0.2586, 0.5, 0.2383], ["Bi", "1a", 0, 0, 0], ["Bi", "1f", 0, 0.5, 0.5], ["P", "1e", 0.5, 0.5, 0], ["Te", "1g", 0.5, 0, 0.5]], "relaxed_in": "r²SCAN+rVV10", "starting_structure": "a calculated one from the Alexandria database"}, "ground_state": {"method": "r²SCAN+rVV10", "program": "dft", "energy_above_hull_meV_per_atom": 51, "magnetic_order": "none"}, "notes_on_the_results": {"notes": ["The plasma frequency is 3.07 eV along [101], 3.02 along b and 2.90 along [10−1], with a root mean square of 3.00. On their own k-mesh, these sums have 0.30 states per eV and atom at the Fermi level.", "The resistivity times λ is 32.2 × 10⁻¹⁶ Ω m² along [101], 33.8 along b and 35.7 along [10−1], with a harmonic mean of 33.8."]}, "run_times": {"this_property": ["r²SCAN+rVV10 single point with band energies, 5 runs (8 atoms, 168 k-points): from 16 s (bands at 225 k-points) to 26 s (bands at 562 k-points) on 16 vCPUs (AMD EPYC), summing to 1.9 min.", "BoltzTraP2, band interpolation and Boltzmann transport, 3 runs (8 atoms, 2 bands): from 2 s (78 irreducible k-points) to 3 s (562 irreducible k-points) on 4 vCPUs (AMD EPYC), summing to 7 s.", "Together these used 31 vCPU-minutes."]}}